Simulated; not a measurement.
{"kind": "the pinning of a ferroelectric domain wall by a point defect", "material": "HfO₂", "phase": "the polar orthorhombic phase (Pca2₁), with its long axis a, its polar and spacer layers of oxygen stacked along b, and its polar axis c. Its non-polar parent is taken as the cubic fluorite", "condition": "on its own relaxed lattice", "wall": "180° wall on (010), with the tetragonal pattern reversed and the polar layers in register, which is locally Pbca", "domains": "B is A under the operation (a,b,−c) about a cation's site of the cubic fluorite. The tetragonal pattern is the oxygen columns' alternating shift along a.", "route": "As the wall moves, the threefold oxygens pass through the cations' plane, into the next tetrahedron along c. A layer that is half switched shears towards the monoclinic phase, and isn't counted as a form of this wall.", "defect": "W in place of Hf, with a charge of +2", "site": "at (0, 0, 0) of the non-polar parent's cell", "method": "Plane-wave PAW DFT at 0 K, with no applied field and no zero-point energy, in our DFT code, whose builds are named with the runs below. The main method is r²SCAN+rVV10, on whose forces the structures were relaxed. The periodic cell has 336 sites and two walls, and is 35 Å long. Its vectors are held at the clean cell's, midway through a step. The defect repeats every 10.5 Å along the wall, one to 106 Å², and every energy is for that area. A uniform background balances its charge, with no correction. Its images make a charged sheet, whose field can attract a wall that is more polarisable than a domain. One wall was put at 4 places, 5.0 Å apart. At each, the defect began on its own site, wherever the switching had carried that, and its diffusion wasn't searched. Deep in a domain the defect lies 11.3 Å or more from either wall. Each time DFT relaxed it, the learned potential PET-MAD then relaxed 11 shaken copies, and DFT tried the lowest other forms that it found, and those from the wall's other places, if any. PET-MAD also relaxed up to 12 starts each time with one nearby oxygen moved by about 1 Å. DFT tried up to three low forms from those, and any like forms from the other places, short of a hop, which lowered none of the structures. A wall's stated distance leaves out any slide or lean of under a fifth of a step. At its lowest place, the host's moves and any empty site count from a clean cell whose wall lies only about there, which can shift them by 0.1 Å or more. A climbing elastic band joins each place to the next. It began on the clean wall's path, and on another too where PET-MAD found a lower one from other orders of the moving rows. The values in r²SCAN, PBEsol and LDA are single points on the main method's structures, stretched to each one's own lattice, which tend to agree better than separate relaxations would. Our DFT code's energies are on a shifted 2×2×1 k-mesh, at a cutoff of 540 eV. Its search for lower electronic states was on for each of those points, which were closed shells, without spin.", "numerical_checks": "For 55 cases in AlN, GaN and ZnO, a cell of 1.5 or 2 times the area, with longer columns, changed 54 bindings by 0.012 eV on average (7% of their mean size, and 0.15 eV at most, though some under 0.04 eV rose by half or more), and one by 0.22 eV, or 46% (GaN's N vacancy with a charge of +3, which took another form in the wider cell). But the barrier through the defect, less the clean wall's, fell in 46 of the 47 that have one, on average by about 100% of its mean size, and in nine enough to change its sign. For three defects in PbTiO₃, at 2.25 times the area, those two changes were 27% and 87%. For six at HfO₂'s Pbca wall, at twice the area, they were 7% and 104%, and for a charged vacancy the second changed sign. At another of HfO₂'s (010) walls three bindings fell by 8 to 38%, most for a charged vacancy that had held the wall partway through a step. So barriers, and such bindings, hold only for the cell that is named. Other walls of fluorites, and the niobates, hadn't been compared so. In 16 cases VASP's bindings on the same structures differed by 4% on average. Three times as many shaken copies changed none of 15 defects in AlN, HfO₂ and PbTiO₃ by over 1 meV, but shakes can miss a lower form altogether. Only fluorites can have had such starts, and the method says if they did. ", "series": ["The 180° wall on (010), with the tetragonal pattern reversed and the polar layers in register, which is locally Pbca, moving so that the threefold oxygens pass through the cations' plane, into the next tetrahedron along c, in HfO₂, on its own relaxed lattice, with a defect at (0, 0, 0) of the non-polar parent's cell, in a supercell of 336 sites, changing the defect", "The 180° wall on (010), with the tetragonal pattern reversed and the polar layers in register, which is locally Pbca, moving so that the threefold oxygens pass through the cations' plane, into the next tetrahedron along c, in HfO₂, with W in place of Hf, with a charge of +2, at (0, 0, 0) of the non-polar parent's cell, changing the cell's width", "The 180° wall on (010), with the tetragonal pattern reversed and the polar layers in register, which is locally Pbca, moving so that the threefold oxygens pass through the cations' plane, into the next tetrahedron along c, with W in place of a cation, with a charge of +2, at (0, 0, 0) of the non-polar parent's cell, in a supercell of 336 sites, changing the crystal"], "lab_check": "No measured wall energy, barrier or binding energy was found for HfO₂ or ZrO₂, so these values are unchecked. Of the first twelve 180° walls calculated in Hf₀.₅Zr₀.₅O₂, the main method's lowest is the one that is locally Pbca, which is the one that has been imaged (PMC8814215). That is a weak test, since earlier calculations agree. A preprint's line scans find more La at two of HfO₂'s walls than in the domains (arXiv:2603.15041), and our mark, set beforehand, was that La paired with a vacancy binds by over 0.05 eV at more than half of the walls. It does so at four of the six that were calculated, one of them by only 0.07 eV, and the other two give no binding, since the vacancy hops. That too is weak, as it tests only a sign, and our rule for telling a hop was settled after those runs.", "doubts": ["Some of these results are doubtful; see the notes after them."], "frame": "The wall lies in the xy plane, with the domain A above it and B below, and a step moves it upwards, so that B grows. From the non-polar parent, A's cations are shifted against its anions towards +x, and B's towards −x, and at a 90° wall both towards +z as well. A row is a line of atoms along x.", "meanings": "The binding energy is how far the lowest of the wall's places lies below the defect deep in the domain that it prefers. It's about zero or negative for a defect that repels the wall. The highest climb is the largest rise from any place to a later one as the wall passes, where steps beyond those calculated are taken to have the clean barrier.", "binding_energy_eV": {"r²SCAN+rVV10": -0.008, "r²SCAN": -0.008, "PBEsol": -0.008, "LDA": -0.008}, "energy_deep_in_B_less_that_deep_in_A_eV": {"r²SCAN+rVV10": 0.0, "r²SCAN": 0.001, "PBEsol": 0.0, "LDA": -0.001}, "clean_wall's_barrier_eV": {"r²SCAN+rVV10": 1.57, "r²SCAN": 1.609, "PBEsol": 1.488, "LDA": 1.542}, "barrier_of_the_step_through_the_defect_upwards_and_downwards_eV": {"r²SCAN+rVV10": [1.593, 1.578], "r²SCAN": [1.593, 1.557], "PBEsol": [1.528, 1.518], "LDA": [1.64, 1.653]}, "highest_climb_to_pass_the_defect_upwards_and_downwards_eV": {"r²SCAN+rVV10": [1.788, 1.788], "r²SCAN": [1.853, 1.852], "PBEsol": [1.7, 1.7], "LDA": [1.73, 1.731]}, "agreement": "Every method puts the defect's binding energy to the wall within 0.02 of zero. The methods disagree on the sign of the barrier of the step through the defect, as the mean of its two directions, less the clean wall's, and span 133% of the largest value. The methods agree on the sign of the highest climb to pass the defect, in the harder direction, less the clean wall's barrier, and span 23% of the largest value.", "as_the_wall_passes": {"states": ["defect deep in A", "wall 8.8 Å below the defect", "top of band 1", "wall 3.8 Å below the defect", "top of band 2", "wall 1.2 Å above the defect", "top of band 3", "wall 6.3 Å above the defect", "defect deep in B"], "energies_eV": {"r²SCAN+rVV10": [0.0, 0.008, 1.724, 0.068, 1.661, 0.083, 1.788, 0.019, 0.0], "r²SCAN": [0.0, 0.008, 1.769, 0.076, 1.669, 0.112, 1.853, 0.023, 0.001], "PBEsol": [0.0, 0.007, 1.635, 0.067, 1.595, 0.077, 1.7, 0.018, 0.0], "LDA": [0.0, 0.007, 1.685, 0.059, 1.699, 0.047, 1.73, 0.013, -0.001]}}, "in_r²SCAN+rVV10": {"clean_wall_energy_mJ_per_m2": -39, "single_domain": {"lattice_Å": {"a": 5.231, "b": 5.018, "c": 5.043}, "change_of_polarisation_as_the_wall_passes_by_Berry_phases_µC_per_cm2": 136.1}, "deep_in_A": {"W in place of Hf": {"distances_to_the_nearest_counter_ions_Å": [1.83, 1.96, 1.96, 2.0, 2.0, 2.13, 2.16, 3.3], "Bader_charge": 3.15}, "furthest_move_of_a_host_atom": "O, by 0.22 Å"}, "deep_in_B": {"W in place of Hf": {"distances_to_the_nearest_counter_ions_Å": [1.83, 1.96, 1.96, 2.0, 2.0, 2.13, 2.16, 3.3], "Bader_charge": 3.15}, "furthest_move_of_a_host_atom": "O, by 0.22 Å"}, "at_the_lowest_of_the_wall's_places": {"W in place of Hf": {"distances_to_the_nearest_counter_ions_Å": [1.83, 1.96, 1.96, 2.0, 2.0, 2.13, 2.16, 3.3], "Bader_charge": 3.15}, "furthest_move_of_a_host_atom": "O, by 0.22 Å"}}, "from_the_last_filled_level_to_the_first_empty_one_on_the_k-mesh_deep_in_A_deep_in_B_and_at_the_lowest_place_eV": {"about": "The charged sheet bends the bands across this cell, which can narrow these by 1 eV or more, and in a squat cell its images can widen them. So they're neither the crystal's gap nor a lone defect's level.", "r²SCAN+rVV10": [2.62, 2.62, 2.61], "with_the_walls_and_no_defect": {"r²SCAN+rVV10": 4.97}}, "structure_in_r²SCAN+rVV10": {"about": "The atoms within 3.9 Å of the defect at the lowest of the wall's places, in Å from it.", "atoms": ["W 0.000 0.000 0.000", "O 0.595 -0.810 -1.529", "O 1.191 0.919 1.251", "O -1.204 -1.266 0.893", "O -1.698 0.454 -0.954", "O 0.579 1.683 -0.921", "O 1.197 -1.526 0.877", "O -1.220 1.223 1.304", "O -1.850 -2.123 -1.724", "O 3.177 0.514 -0.997", "Hf 2.520 2.281 -0.021", "Hf -2.527 2.295 -0.002", "O 0.697 -0.876 3.287", "Hf -2.539 -0.327 2.349", "Hf 2.525 -0.366 2.363", "Hf -0.003 -2.628 2.344", "Hf -0.038 2.646 2.368", "O 0.694 -3.479 -1.012", "Hf -2.529 -0.364 -2.714", "Hf -0.019 2.608 -2.716", "Hf 2.579 -0.336 -2.733", "Hf -0.046 -2.694 -2.717"]}, "notes_on_the_results": {"doubts": ["HSE06 gives no values. It crashed, or ran out of time or memory."]}, "run_times": ["r²SCAN+rVV10 relaxation of the unit cell in our DFT code, with starts or steps proposed by the learned potential PET-MAD, and its Berry phases (12 atoms): 73 s on 8 vCPUs (AMD EPYC).", "r²SCAN+rVV10 relaxations and elastic bands of a clean wall in our DFT code, with starts or steps proposed by the learned potential PET-MAD (84 atoms): 2,595 s on 8 vCPUs (AMD EPYC).", "r²SCAN+rVV10 single points in our DFT code, with a search for lower electronic states (84 atoms): 558 s on 8 vCPUs (AMD EPYC).", "r²SCAN+rVV10 relaxations and elastic bands of the clean wall in the defect's cell, in our DFT code, with starts or steps proposed by the learned potential PET-MAD (336 atoms): 10,434 s on 32 vCPUs (AMD EPYC).", "r²SCAN+rVV10 relaxations of the defect with the wall at one place, in our DFT code, with starts or steps proposed by the learned potential PET-MAD, 6 runs (336 atoms): 844 to 1,906 s each on 32 vCPUs (AMD EPYC, AMD EPYC 9755, Intel Xeon).", "r²SCAN+rVV10 relaxations in our DFT code, where the defect's forms at the wall's places differed, from each other's: 6 s on 32 vCPUs (Intel Xeon).", "a search by the learned potential PET-MAD for forms of the defect with one anion moved far, and r²SCAN+rVV10 relaxations in our DFT code of any low ones, 6 runs: 178 to 308 s each on 32 vCPUs (Intel Xeon).", "r²SCAN+rVV10 elastic bands of one step of the wall, in our DFT code, with starts or steps proposed by the learned potential PET-MAD, 3 runs (336 atoms): 8,254 to 11,379 s each on 32 vCPUs (AMD EPYC 9755, Intel Xeon).", "r²SCAN+rVV10 single points in our DFT code, with a search for lower electronic states, 2 runs (336 atoms): 2,809 to 4,881 s each on 32 vCPUs (AMD EPYC, Intel Xeon).", "r²SCAN relaxation of the unit cell in our DFT code, with starts or steps proposed by the learned potential PET-MAD, and its Berry phases (12 atoms): 61 s on 8 vCPUs (AMD EPYC).", "r²SCAN single points in our DFT code, with a search for lower electronic states, 2 runs (336 atoms): 3,114 to 11,990 s each on 32 vCPUs (AMD EPYC, AMD EPYC 9755).", "PBEsol relaxation of the unit cell in our DFT code, with starts or steps proposed by the learned potential PET-MAD, and its Berry phases (12 atoms): 63 s on 8 vCPUs (AMD EPYC).", "PBEsol single points in our DFT code, with a search for lower electronic states, 2 runs (336 atoms): 504 to 3,148 s each on 32 vCPUs (AMD EPYC, AMD EPYC 9755).", "LDA relaxation of the unit cell in our DFT code, with starts or steps proposed by the learned potential PET-MAD, and its Berry phases (12 atoms): 55 s on 8 vCPUs (AMD EPYC).", "LDA single points in our DFT code, with a search for lower electronic states, 2 runs (336 atoms): 631 to 2,417 s each on 32 vCPUs (AMD EPYC, AMD EPYC 9755).", "HSE06 relaxation of the unit cell in our DFT code, with starts or steps proposed by the learned potential PET-MAD (12 atoms): 63 s on 8 vCPUs (AMD EPYC).", "HSE06 single points in our DFT code, with a search for lower electronic states (336 atoms): 404 s on one H200."]}